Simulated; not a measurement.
{"formula": "Cu3CrF8", "space_group": "C2", "property": "plasma frequency and Fermi velocity", "method": {"name": "r²SCAN+U (U = 3 eV on Cu and 1 eV on Cr)", "program": "The DFT code and BoltzTraP2 26.3.1", "known_error": "In our tests on 28 metals, its plasma frequencies missed the measured ones by 13% in the median and were mostly too high, most of all in the magnets Fe and FeSn, at 1.7 and 2.6 times the measured."}, "notes": ["BoltzTraP2 interpolated the bands from 3857 irreducible k-points. The sums over the Fermi surface are at 300 K, without spin–orbit coupling. The plasma frequency is Drude's, unscreened. All electrons are taken to have one mean free path λ, which isn't calculated. Correlations that make electrons heavier are left out.", "These figures depend on the U, and this method can leave a real Mott insulator metallic.", "These are the figures of the magnetic order that is given, and can change much with that order.", "The remaining notes are on the crystal's structure and ground state.", "r²SCAN+U can choose the wrong magnetic order, or give one to a crystal that really has none.", "With a U, an order of the d orbitals can distort a crystal far more than it really does."], "caution": "Some of these results are doubtful; see the notes after them.", "structure": {"cell": {"a": 5.307, "b": 9.713, "c": 6.045, "beta": 92.67}, "sites": [["Cu", "2a", 0, 0, 0], ["Cu", "4c", 0.2427, 0.2512, 0.7555], ["Cr", "2b", 0, 0.9897, 0.5], ["F", "2a", 0, 0.1966, 0], ["F", "2a", 0, 0.8003, 0], ["F", "2b", 0, 0.1902, 0.5], ["F", "2b", 0, 0.7928, 0.5], ["F", "4c", 0.2256, 0.004, 0.756], ["F", "4c", 0.2402, 0.4776, 0.7031]], "relaxed_in": "r²SCAN+U (U = 3 eV on Cu and 1 eV on Cr)", "starting_structure": "a calculated one from the Alexandria database"}, "values": {"plasma_frequency_eV": 0.71, "rms_fermi_velocity_1e5_m_per_s": 1.22, "resistivity_times_mean_free_path_1e-16_ohm_m2": 134, "lowest_plasma_frequency_eV": 0.01, "highest_plasma_frequency_eV": 1.0, "resistivity_times_mean_free_path_along_best_axis_1e-16_ohm_m2": 70.5, "resistivity_times_mean_free_path_along_worst_axis_1e-16_ohm_m2": null}, "ground_state": {"method": "r²SCAN+U", "program": "dft", "energy_above_hull_meV_per_atom": 103, "magnetic_order": "antiferromagnetic", "kind_of_order_is_decided_in_this_method": false}, "notes_on_the_results": {"notes": ["The plasma frequency is 1.00 eV at 16° from [101], 0.72 at 8° from [10−1] and 0.01 along b, with a root mean square of 0.71. On their own k-mesh, these sums have 0.17 states per eV and atom at the Fermi level.", "The resistivity times λ is 70.5 × 10⁻¹⁶ Ω m² at 13° from [101], 121 at 5° from [10−1] and over 100000 along b, with a harmonic mean of 134. A product of over 999 isn't given as a value, since it is only rough, and the k-mesh's noise can make it far too low.", "A plasma frequency under 0.2 eV may be mostly the k-mesh's noise.", "In this method it has few carriers, whose number rests on a slight overlap of the bands, so these figures are only rough.", "The remaining notes are on the crystal's structure and ground state.", "The crystal's relaxation began in space group C222 with 12 atoms in the primitive cell, and didn't keep that symmetry.", "The lowest calculated mixture of competing phases rests on the fitted energy of Cu, with which that metal's compounds are usually off by 0.1 eV for each of its atoms, and seldom by over 0.3. Alloys and other metal-rich compounds of Cu are left out in r²SCAN+U, and one of them might lower the mixture.", "The magnetic order is undecided, since the lowest states are too close to rank with confidence.", "The pattern of the opposed spins is in doubt, since the order that was lowest in rougher runs seems to lack a change of structure by which the ground state gained.", "The crystal comes out as a metal with its U, which suits insulators: a U favours moments, and an order of charges or orbitals that would open a gap can be missed."]}, "run_times": {"this_property": ["r²SCAN+U single point with band energies, 17 runs (24 atoms, 288 k-points, spin-polarised): from 79 s (bands at 84 k-points) to 4.2 min (bands at 551 k-points) on 16 vCPUs (AMD EPYC), summing to 56 min.", "BoltzTraP2, band interpolation and Boltzmann transport, 4 runs (24 atoms, 4 bands): from 3 s (201 irreducible k-points) to 11 s (1,440 irreducible k-points) on 4 vCPUs (AMD EPYC), summing to 22 s.", "BoltzTraP2, band interpolation and Boltzmann transport (24 atoms, 4 bands, 3,857 irreducible k-points): 32 s on 32 vCPUs (AMD EPYC).", "Together these used 15 vCPU-hours."]}}